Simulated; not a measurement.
{"series": "The Si–V system: Hall coefficients", "what_changes": "the structure, and the share of V where the formulas differ", "about": "These values are gathered from the members' own records, and the series may have further members that aren't given here. A pair of members is compared in the methods that have both. The methods disagree on it if two put it in opposite orders, each by more than any stated margin, and it's otherwise too close to tell if one is within that margin. Signs are counted likewise. A percentage is null where the mean size is within the margin. Agreement between methods doesn't show that they're right.", "quantities": [{"quantity": "the mean weak-field Hall coefficient at 295 K, for equal mean free paths, in 1e-10 m³/C", "methods_and_checks": ["Plane-wave PAW DFT, on perfect crystals at zero pressure, some of which may really be disordered, or stable only at another pressure or temperature. The main method is r²SCAN. Every method takes the main one's 0 K lattice. The transport is semiclassical, and the scattering isn't calculated: all states are assumed to have equal paths. The mean is a third of the Hall tensor's trace, and is negative for electrons. Our Hall coefficients missed their lab check, which was fixed beforehand for equal paths. In 15 nonmagnetic compounds at room temperature, two of them silicides and none an aluminide, the main method's differed from the measured ones by a median 59%, with one sign wrong, and 5 of 14 elements' signs were wrong too. For equal times the compounds' differed by 57%, with no sign wrong. With the phonons' own scattering they differed by 39%, with no sign wrong, in the 14 that gave a value. Most of the measurements are of films or were read off figures, and three doubtful ones were left out. Other studies of three of our worst misses, which we looked for only afterwards, differ from those used by up to tenfold and lie nearer to ours, so these figures may overstate our errors up to twofold."], "members": [{"member": "VSi2 (P6_222)", "note": "In r²SCAN its bands' parts of the mean Hall coefficient for equal paths nearly cancel, so unequal scattering could change even its sign.", "r²SCAN": -0.469, "PBEsol": -1.33, "LAK": -0.028, "HSE06": 1.25}, {"member": "V5Si3 (I4/mcm)", "note": "In HSE06 the program warned of a possible lower state, with a gap or unpaired spins, though true metals can get that warning too. None was searched for. The mean Hall coefficient's sign depends on the scattering: r²SCAN's for equal paths is the opposite of that for equal times, and so may be wrong. In r²SCAN its bands' parts of the mean Hall coefficient for equal paths nearly cancel, so unequal scattering could change even its sign. In r²SCAN, PBEsol and HSE06 the Hall tensor's terms change sharply with energy, which our row of energies may not resolve, so at 295 K it may be 10% off or more.", "r²SCAN": 1.92, "PBEsol": 0.609, "LAK": 1.92, "HSE06": 5.01}, {"member": "V3Si (Pm-3n)"}]}, {"quantity": "the mean weak-field Hall coefficient at 295 K, for equal relaxation times, in 1e-10 m³/C", "methods_and_checks": ["Plane-wave PAW DFT, on perfect crystals at zero pressure, some of which may really be disordered, or stable only at another pressure or temperature. The main method is r²SCAN. Every method takes the main one's 0 K lattice. The transport is semiclassical, and the scattering isn't calculated: all states are assumed to have equal times. The mean is a third of the Hall tensor's trace, and is negative for electrons. Our Hall coefficients missed their lab check, which was fixed beforehand for equal paths. In 15 nonmagnetic compounds at room temperature, two of them silicides and none an aluminide, the main method's differed from the measured ones by a median 59%, with one sign wrong, and 5 of 14 elements' signs were wrong too. For equal times the compounds' differed by 57%, with no sign wrong. With the phonons' own scattering they differed by 39%, with no sign wrong, in the 14 that gave a value. Most of the measurements are of films or were read off figures, and three doubtful ones were left out. Other studies of three of our worst misses, which we looked for only afterwards, differ from those used by up to tenfold and lie nearer to ours, so these figures may overstate our errors up to twofold."], "members": [{"member": "VSi2 (P6_222)", "note": "In r²SCAN its bands' parts of the mean Hall coefficient for equal paths nearly cancel, so unequal scattering could change even its sign.", "r²SCAN": -1.75, "PBEsol": -2.26, "LAK": -1.53, "HSE06": -1.94}, {"member": "V5Si3 (I4/mcm)", "note": "In HSE06 the program warned of a possible lower state, with a gap or unpaired spins, though true metals can get that warning too. None was searched for. The mean Hall coefficient's sign depends on the scattering: r²SCAN's for equal paths is the opposite of that for equal times, and so may be wrong. In r²SCAN its bands' parts of the mean Hall coefficient for equal paths nearly cancel, so unequal scattering could change even its sign. In r²SCAN, PBEsol and HSE06 the Hall tensor's terms change sharply with energy, which our row of energies may not resolve, so at 295 K it may be 10% off or more.", "r²SCAN": -0.369, "PBEsol": -1.46, "LAK": -0.141, "HSE06": 0.579}, {"member": "V3Si (Pm-3n)"}]}, {"quantity": "the transverse magnetoresistance at 295 K, in 10 T and for a path of 10 nm, in %", "methods_and_checks": ["Plane-wave PAW DFT, on perfect crystals at zero pressure, some of which may really be disordered, or stable only at another pressure or temperature. The main method is r²SCAN. Every method takes the main one's 0 K lattice. The transport is semiclassical, and the scattering isn't calculated: all states are assumed to have equal paths. It's a mean over three axes at right angles, and has no lab check."], "members": [{"member": "VSi2 (P6_222)", "r²SCAN": 0.81, "PBEsol": 0.84, "LAK": 0.8, "HSE06": 0.47}, {"member": "V5Si3 (I4/mcm)", "note": "In HSE06 the program warned of a possible lower state, with a gap or unpaired spins, though true metals can get that warning too. None was searched for.", "r²SCAN": 4.8, "PBEsol": 4.6, "LAK": 4.9, "HSE06": 6.3}, {"member": "V3Si (Pm-3n)"}]}]}